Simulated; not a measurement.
{"formula": "AgHfTeO6", "space_group": "C2/c", "property": "magnetic ordering temperature, exchange couplings and magnons", "method": {"name": "r²SCAN fit to collinear orders' energies, with a classical Monte Carlo", "program": "The DFT code and UppASD 6.0.2", "known_error": "Our tests had too few crystals with such spins to give its error."}, "notes": ["These values belong to the calculated collinear order, which may well not be the real one, and another order would have others.", "The couplings are from the energies of collinear orders, with the relaxed crystal held. 15 runs were made, in cells of up to 72 atoms. The k-meshes have 24 to 54 points.", "The model leaves out anisotropy, which can hold a collinear order against a small gain.", "The Curie–Weiss temperature is much rougher than an ordering temperature, and can have the wrong sign where couplings compete.", "A coupling's neighbours are the number of such pairs that an atom of its first site has, on average.", "With the same couplings, quantum spins S would have mean-field and Curie–Weiss temperatures (S + 1)/S times as large as these classical ones.", "The values leave out spin–orbit coupling.", "The remaining notes are on the crystal's structure and ground state.", "r²SCAN can choose the wrong magnetic order, or give one to a crystal that really has none."], "caution": "Some of these results are doubtful; see the notes after them.", "structure": {"cell": {"a": 5.194, "b": 9.693, "c": 9.493, "beta": 91.56}, "sites": [["Ag", "4a", 0, 0, 0], ["Hf", "4e", 0, 0.3007, 0.25], ["Te", "4e", 0, 0.6265, 0.25], ["O", "8f", 0.1499, 0.4747, 0.3575], ["O", "8f", 0.1778, 0.239, 0.8601], ["O", "8f", 0.1976, 0.1435, 0.3668]], "relaxed_in": "r²SCAN", "starting_structure": "a calculated one from the Alexandria database"}, "values": {"neel_temperature_K": null, "mean_field_temperature_K": null, "curie_weiss_temperature_K": -92, "model_keeps_the_order": false, "magnon_bandwidth_meV": null, "mean_spins_with_what_they_induce_μB": {"Ag": 1.0}, "chief_couplings": [{"pair": "Ag–Ag", "distance_Å": 5.19, "neighbours": 2, "spins": "parallel", "J_meV": -0.4}, {"pair": "Ag–Ag", "distance_Å": 5.5, "neighbours": 2, "spins": "opposed", "J_meV": -0.6}, {"pair": "Ag–Ag", "distance_Å": 5.5, "neighbours": 2, "spins": "opposed", "J_meV": -0.17}, {"pair": "Ag–Ag", "distance_Å": 6.94, "neighbours": 2, "spins": "opposed", "J_meV": -10.4}, {"pair": "Ag–Ag", "distance_Å": 7.22, "neighbours": 4, "spins": "parallel", "J_meV": -0.32}, {"pair": "Ag–Ag", "distance_Å": 7.31, "neighbours": 4, "spins": "parallel", "J_meV": 0.15}]}, "ground_state": {"method": "r²SCAN", "program": "dft", "energy_above_hull_meV_per_atom": 80, "magnetic_order": "antiferromagnetic"}, "notes_on_the_results": {"notes": ["They are fitted to E = −Σ J e·e over pairs of unit vectors, so a positive J favours parallel spins. There are 7 couplings, out to 7.3 Å, which take in those of longer bonds. Of the couplings, 1 is too small to tell from none, and taken as none. The fit has no separate term for one bond within that reach, at 7.13 Å, so its coupling is either missing or taken in by others. The fit misses the energies by 0.14 meV per spin, where those energies span 23 meV per spin. Divalent silver is like divalent copper, for which KCuF₃ came out over four times too warm, and it has hardly been tested here.", "All of one atom's couplings add up to: Ag +20.9 meV. In such a sum each counts as positive where it favours this order. In the model, parallel spins lie 22 meV per spin above this order, with the structure held.", "Cooled in UppASD, the model ends in a spiral or canted state, 0.49 meV per spin below this order. That gain is 4.5% of the cooled state's energy. In that state the Ag–Ag pairs at 5.50 Å that are opposed in this order have a mean cosine of +0.31, and the Ag–Ag pairs at 7.22 Å that are parallel in this order have a mean cosine of −0.31.", "In a classical Monte Carlo (UppASD) the cooled state orders at 21 K, against 84 K in mean field. Since that state isn't the collinear order that was calculated, neither of its temperatures is given as a value. In one direction the order has next to no stiffness, so the Monte Carlo's figure depends much on the shape of the sample that was simulated, and isn't given as a value.", "The remaining notes are on the crystal's structure and ground state.", "The crystal's relaxation began in space group P-31c with 18 atoms in the primitive cell, and didn't keep that symmetry.", "Against the structure on which the magnetic orders were first compared, the lowest one's relaxation strains the crystal by up to 4.1% and shifts atoms by up to 0.48 Å.", "Without a U, the gap in r²SCAN of a compound with moments on an open d shell can be several times too narrow."]}, "run_times": {"this_property": ["r²SCAN single point, 15 runs (spin-polarised): from 23 s (36 atoms, 54 k-points) to 98 s (72 atoms, 3×3×3 k-mesh) on 16 vCPUs (AMD EPYC), summing to 12 min.", "UppASD, classical Heisenberg Monte Carlo temperature scan with the model's ground state (4 spins and 32 couplings per cell, supercells of some thousands of spins): 48 s on 16 vCPUs (AMD EPYC).", "Together these used 3.3 vCPU-hours."]}}